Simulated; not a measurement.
{"defect": "a vacancy of O", "passivant": "F", "place": "6.4 Å into the amorphous InGaZnO₄ from interface 2, amorphous InGaZnO₄ over amorphous SiO₂", "stack": "amorphous SiO₂ on amorphous InGaZnO₄ (model 2)", "series": ["the passivants of one O vacancy (at O65, a vacancy of O) in a stack of amorphous SiO₂ on amorphous InGaZnO₄ (model 2), by the passivant", "F at the O vacancy of amorphous InGaZnO₄ in a stack of amorphous SiO₂ on amorphous InGaZnO₄ (model 2), by its depth at interface 2, amorphous InGaZnO₄ over amorphous SiO₂"], "model": "The clean cell has 245 atoms and is 11.0 × 11.0 Å in the plane. It repeats 14 Å of amorphous InGaZnO₄ and 13 Å of amorphous SiO₂, with no vacuum. The periodic stack has 14 Å of amorphous InGaZnO₄ and 13 Å of amorphous SiO₂, with two abrupt interfaces and no hydrogen. Both glasses were melted and quenched together, with walls to keep their cations from mixing, on the learned potential NEP89, and then annealed on the learned potential PET-MAD, while a restraint kept the layers from polarising along the normal. This one was chosen from 8 that r²SCAN relaxed, by their energies, gaps, built-in fields and odd coordinations. r²SCAN aged it by keeping whichever of 280 local disturbances lowered it, and relaxed its atoms and its period at a fixed area. It is one model of many possible local structures.", "method": "Plane-wave PAW DFT in our DFT code, with waves that fade out about a cutoff of 510 eV and end at 561, the one k-point (¼, ¼, ¼) and 0.01 eV of Gaussian smearing. The meta-GGA r²SCAN and the screened hybrid HSE06 each relaxed all the atoms, at a fixed lattice. The learned potential PET-MAD, which knows no charge, relaxed 60 starts of the bare defect and 46 with the passivant, and proposed their forms. Rough neutral single points, and then the relaxed states' orbitals, suggested which charges could be stable with the Fermi level between about -0.3 and 2.9 eV on HSE06's scale below. No charge past ±4 was tried, nor past ±2 in a cell that differs from the clean one only by an O atom or an added H. r²SCAN relaxed the likeliest forms, and any that were built by rule, with the charge +2, +1 or 0 when bare and +1 or 0 with the passivant. In each charge that the bare defect or the passivated one held, it also relaxed any new form among the lowest two that another learned potential found from those forms and 32 or more distortions. For the bare and the passivated defect that search had two rounds, whose starts and forms are counted together, repeats included. The second had more and other distortions, and handed up to twice as many forms to r²SCAN. HSE06 relaxed the lowest of them, and further starts. Each charge's lowest state was then solved again with a free spin and a search for lower electronic states. A charge counts only if it stays at the defect, and its periodic images are removed by this study's own solution of Komsa and Pasquarello's model for layered dielectrics. The single points are only of the charges that HSE06 holds. So small a cell can't show a shallow level. A layer's band edges are calculated apart, in the same functional on a k-mesh, and lined up by the potential at its inner atoms. They are the bulk material's, and lack a thin layer's confinement, though a monolayer's are those of the lone sheet. A crystal's have r²SCAN's shift from spin–orbit coupling, which nothing else has, and a glass's lie in the tails of its bands. No energy has vibrations or temperature.", "known_errors": "Against 10 measured activation energies of H₂'s reaction with dangling bonds and of the H's loss, with zero-point terms, HSE06 was 0.35 eV off on average (16% of their size). That missed our marks, but beat predicting no change between like cases. The others' mean misses were: HISS 0.36 eV (17%), r²SCAN 0.39 eV (18%). At the Si and Ge of a channel, its barriers counted from H₂ in the gas were on average 0.33 eV too low (21%), and its energies to free an H atom 0.48 eV too high (18%). Some of the measured barriers count from H₂ dissolved in the oxide, which could move that first error by 0.1 eV (6%) either way. Those are all in Si, SiGe, SiC or SiO₂, and no other material's, passivant's or step's energy was checked. r²SCAN's anharmonic X–H stretches were on average 2.6% from 12 measured ones, some of them on free surfaces. That failed our check, as it did no better between like cases than predicting no change. Against 10 measured levels of dangling bonds at Si and SiC under SiO₂, HSE06 was 0.58 eV off on average (28% of the gap). That failed our check, as it did no better between like cases than predicting no change. On Si its +1/0 levels were on average 0.31 eV too low (28%), and its 0/−1 levels 0.13 eV too high (12%). On SiC those of a C adatom over a second-layer C, which may not be the measured centre, were 2.01 eV too high (62%). Against 46 measured levels of main-group defects in bulk crystals, placed in the middle of such stacks' channels, HSE06 gave a value for 43, and was 0.13 eV off on average (7% of the gap). That missed our marks, but beat predicting no change between like cases. Against 24 measured levels of transition metals placed likewise, HSE06 was 0.18 eV off on average (13% of the gap). That passed our check. Against 9 measured levels in insulators, which are less surely assigned, HSE06 gave a value for 7, and was 0.54 eV off on average (8% of the insulator's calculated gap), mostly too low. That missed our marks, but beat predicting no change between like cases. Against 36 measured valence offsets at insulators, HSE06 was 0.73 eV off on average (36% of their size), mostly too low. That missed our marks, but beat predicting no change between like cases. HSE06's isotropic hyperfine couplings were a median of 22% from 9 measured ones. That missed our marks, but beat predicting no change between like cases. This stack's HSE06 barrier for holes from amorphous InGaZnO₄ into amorphous SiO₂, as a mean over its interfaces, is 0.48 eV (30%) under one laboratory's measurement. A 4×4 k-mesh moved r²SCAN's formation energies of seven defects by up to 0.03 eV (about 1%) in a stack on Si that is 12 Å wide, and a Si vacancy's by 0.18 eV (about 5%) in one of 11 Å. The search for forms had one round unless the method says two, and it can miss a lower one, above all in a glass. After one round, a harder search put some charge over 0.1 eV lower in r²SCAN in 18 of 70 random defects, by 0.55 eV on average (19% of those formation energies) and up to 1.3. After two, a third round did so in 8 of 50 others, by 0.47 eV on average (23% of those formation energies) and up to 1.0. A state with fewer than two unpaired electrons had our DFT code's light search for lower electronic states, and its standard one lowered none of 180 such states. In 139 defects, VASP's r²SCAN levels on the same structures differed by 0.02 eV on average (0.8% of the first layer's HSE06 gap). In 73 cases drawn at random, a wider search from another seed found a passivated form over 0.1 eV lower in r²SCAN for 21, by up to 3.44 eV (74% of its binding energy). In 69 cases, VASP's r²SCAN binding energy on the same structures differed by 0.03 eV on average (0.5%).", "notes": ["The lone interstitial: In HSE06's charge −1 it brings the new bonds In23–F246, In24–O212, In29–O98, In30–F246 and Zn59–O77. Charge +2 and +1 is lower in part of the gap, with holes in a new bond between two of the stack's anions beside the F. At the valence edge only the ion is used, since such a glass can trap holes in that way by itself.", "Bare: In HSE06's charge +2 the stack has rebonded well beyond the defect, and an atom over 5 Å away has moved by over 1 Å. Its energy and levels include that rearrangement.", "Bare: No vacancy was annealed. An ionic glass can close up around an ionised one, so charge +2 may reach lower forms, which would raise its levels. In two bulk cells of amorphous IGZO, anneals gained 0.5 to 0.9 eV, though much of that may have been the glass's own ageing.", "Bare: A level within about 1 eV of an edge of amorphous InGaZnO₄ may be that of a carrier which the glass traps by itself, beside the defect.", "Bare: At a level outside the gap of amorphous InGaZnO₄, one of the two charges would in time give its carrier to those bands. It stays at the defect here, since this thin cell's gap is wider or its own atoms hold it.", "With the passivant: Other charges were tried only in r²SCAN, which gave none that HSE06 took up. This cell can't show a shallow level.", "The interstitial F that some binding energies count from isn't at the named place in every charge. In HSE06 its charge −1 lies 4.6 Å into the amorphous InGaZnO₄."], "conventions": "Edges, levels and orbitals count from each functional's own valence edge of amorphous InGaZnO₄, where that layer comes nearest to the bare defect, though a lone interstitial inside that layer counts from the edge at its own place. A built-in field makes that edge vary with depth, which moves any energy that changes the charge. A binding energy is what it takes to remove the passivant, and a reaction energy is negative where passivation gives energy off. An energy at an edge or at mid-gap has the Fermi level there in amorphous InGaZnO₄, and each defect in its lowest held charge. Atoms keep their numbers in the clean stack, added ones follow those, and z runs across the layers. Each near atom is at its periodic image nearest the defect, so a bond may cross the cell's edge. An IAO charge is an atom's charge in our DFT code's intrinsic atomic orbitals.", "band_edges_eV": {"HSE06": {"amorphous InGaZnO₄": {"valence": 0.0, "conduction": 2.62}, "amorphous SiO₂": {"valence": -0.75, "conduction": 6.72}}, "HISS": {"amorphous InGaZnO₄": {"valence": 0.0, "conduction": 3.55}, "amorphous SiO₂": {"valence": -0.89, "conduction": 7.65}}, "TASK": {"amorphous InGaZnO₄": {"valence": 0.0, "conduction": 2.47}, "amorphous SiO₂": {"valence": -0.95, "conduction": 7.55}}, "r²SCAN": {"amorphous InGaZnO₄": {"valence": 0.0, "conduction": 1.51}, "amorphous SiO₂": {"valence": -0.72, "conduction": 5.65}}}, "binding_energy_eV": {"against a free F atom": {"at the valence edge": {"HSE06": 1.81, "r²SCAN": 3.11}, "at mid-gap": {"HSE06": 3.12, "HISS": 3.17, "r²SCAN": 3.86}, "at the conduction edge": {"HSE06": 4.43, "HISS": 4.94, "r²SCAN": 4.62}}, "against interstitial F, as found at one place 7.0 Å into the amorphous InGaZnO₄": {"at the valence edge, with that as the fluoride ion": {"r²SCAN": 1.12}, "at mid-gap, with that as the fluoride ion": {"r²SCAN": 1.12}, "at the conduction edge, with that as the fluoride ion": {"r²SCAN": 1.12}}}, "reaction_energy_at_mid-gap_eV": {"exchanging atoms with F₂ molecules": {"HSE06": -2.34, "HISS": -2.52, "r²SCAN": -3.01}, "from HF, giving off 1/2 H₂": {"r²SCAN": -0.19}}, "effect on the gap of amorphous InGaZnO₄": {"bare, it has the charge +2 across the gap, as a fixed charge or an ionised donor; with the passivant, it has the charge +1 across the gap, as a fixed charge or an ionised donor": ["HSE06", "HISS", "r²SCAN"]}, "lowest_held_charges_as_the_Fermi_level_rises_through_that_gap": {"bare": {"HSE06": ["+2"], "HISS": ["+2"], "TASK": ["+2"], "r²SCAN": ["+2"]}, "passivated": {"HSE06": ["+1"], "HISS": ["+1"], "r²SCAN": ["+1"]}}, "charge_transition_levels_eV": {"bare": {"+2/0": {"HSE06": 3.3, "HISS": 3.98, "TASK": 2.6, "r²SCAN": 2.37}}, "passivated": "No deep level was found."}, "agreement_of_the_functionals": {"spread_of_the_binding_energy_at_mid-gap": "0.74 eV, or 24% of HSE06's binding energy", "all_give_the_reaction_with_the_elements_one_sign": true, "all_give_one_effect_on_the_gap": true}, "bare_at_mid-gap_in_HSE06": [{"charge": "+2", "net_spin_moment_mu_B": 0, "atoms": [{"atom": "Ga10", "bonds_angstrom": {"O66": 1.769, "O133": 1.834, "O178": 1.861, "O231": 1.976}, "bond_angles_degrees": [91.6, 97.5, 104.3, 107.1, 121.7, 126.1], "iao_charge": 1.08, "iao_charge_in_the_clean_stack": 1.07}, {"atom": "Ga3", "bonds_angstrom": {"O133": 1.809, "O109": 1.822, "O80": 1.833, "O73": 1.897}, "bond_angles_degrees": [93.8, 99.6, 102.8, 105.9, 124.4, 133.9], "iao_charge": 1.04, "iao_charge_in_the_clean_stack": 1.03}, {"atom": "Zn60", "bonds_angstrom": {"O66": 1.913, "O107": 1.922, "O96": 2.051, "O238": 2.105}, "bond_angles_degrees": [87.4, 89.9, 91.3, 126.2, 128.0, 133.5], "iao_charge": 1.51, "iao_charge_in_the_clean_stack": 1.52}, {"atom": "In38", "bonds_angstrom": {"O85": 2.053, "O109": 2.102, "O71": 2.137, "O96": 2.147, "O84": 2.196}, "iao_charge": 1.2, "iao_charge_in_the_clean_stack": 1.18}, {"atom": "O127", "bonds_angstrom": {"Ga19": 1.835, "Ga12": 1.897, "Zn55": 2.016}, "bond_angles_degrees": [111.4, 115.2, 122.9], "iao_charge": -0.92, "iao_charge_in_the_clean_stack": -0.79}, {"atom": "Ga11", "bonds_angstrom": {"O77": 1.819, "O191": 1.87, "O110": 1.943, "O212": 1.951}, "bond_angles_degrees": [99.0, 99.7, 102.6, 104.7, 116.5, 130.2], "iao_charge": 1.09, "iao_charge_in_the_clean_stack": 1.08}, {"atom": "O119", "bonds_angstrom": {"Ga15": 1.837, "Zn59": 2.015, "In25": 2.102}, "bond_angles_degrees": [106.3, 121.8, 122.6], "iao_charge": -0.91, "iao_charge_in_the_clean_stack": -0.89}, {"atom": "Ga13", "bonds_angstrom": {"O89": 1.819, "O63": 1.846, "O115": 1.854, "O71": 1.946}, "bond_angles_degrees": [88.5, 98.2, 105.6, 108.3, 121.9, 128.5], "iao_charge_in_the_clean_stack": 1.03}], "distances_across_the_defect_angstrom": {"Zn60–In38": 3.32, "Ga10–Ga3": 3.32, "Ga3–In38": 3.32, "Ga10–Zn60": 3.33, "Ga10–In38": 4.2, "Ga3–Zn60": 4.53}, "new_bonds_angstrom": {"Ga3–O73": 1.9, "Ga13–O71": 1.95, "In26–O236": 2.37, "In29–O98": 2.45, "Zn46–O88": 2.23, "Zn53–O92": 2.11, "Zn55–O127": 2.02, "Zn59–O77": 2.01, "Zn59–O131": 2.22, "Zn60–O66": 1.91}, "broken_bonds_angstrom": {"Ga3–O127": 2.98, "Ga11–O119": 2.45, "Ga13–O66": 3.8, "Ga15–O191": 2.79, "In22–O92": 2.63, "In24–O77": 3.1, "In40–O214": 2.62, "Zn48–O107": 2.48, "Zn50–O135": 2.69, "Zn53–O73": 3.72, "Zn55–O179": 2.76, "Zn59–O71": 2.37}, "largest_move_of_a_host_atom_angstrom": {"within 5 Å": 1.24}, "included_correction_for_periodic_images_eV": -0.01}], "passivated_in_HSE06": [{"charge": "+1", "net_spin_moment_mu_B": 0, "atoms": [{"atom": "F246", "bonds_angstrom": {"Zn60": 2.064, "Ga10": 2.139, "Ga3": 2.175, "In38": 2.296}, "bond_angles_degrees": [88.6, 91.5, 95.0, 111.0, 122.5, 148.8], "iao_charge": -0.55}, {"atom": "Zn59", "bonds_angstrom": {"O71": 1.953, "O119": 1.972, "O86": 2.189, "O131": 2.213}, "bond_angles_degrees": [75.0, 107.0, 112.4, 116.3, 116.5, 123.4], "iao_charge": 1.53, "iao_charge_in_the_clean_stack": 1.53}, {"atom": "O109", "bonds_angstrom": {"Ga3": 1.83, "In38": 2.166, "In25": 2.225}, "bond_angles_degrees": [102.5, 118.1, 130.1], "iao_charge": -0.84, "iao_charge_in_the_clean_stack": -0.9}], "new_bonds_angstrom": {"Ga3–F246": 2.17, "Ga10–F246": 2.14, "In38–F246": 2.3, "Zn59–O131": 2.21, "Zn60–F246": 2.06}, "broken_bonds_angstrom": {"Zn59–O109": 2.64}, "largest_move_of_a_host_atom_angstrom": {"within 5 Å": 0.4, "beyond": 0.12}, "included_correction_for_periodic_images_eV": 0.02, "near_atoms_angstrom": {"F246": [0.0, 0.0, 0.0], "Zn60": [-0.88, -1.56, 1.03], "Ga10": [-1.47, 1.15, -1.06], "Ga3": [0.75, 1.78, 1.0], "In38": [2.12, -0.88, 0.08], "O133": [-0.47, 2.48, -0.15], "O66": [-2.49, -0.37, -0.71], "O96": [1.02, -1.77, 1.77], "O109": [2.45, 1.18, 0.66], "O84": [2.08, -0.03, -1.94], "O231": [-0.34, 1.02, -2.65], "O127": [0.18, 1.13, 2.66], "O85": [1.6, -2.73, -0.68], "O238": [-0.86, -3.15, -0.11], "O107": [-1.65, -0.99, 2.66], "Ga2": [1.41, 1.92, -2.51], "O70": [-0.44, -2.0, -2.92], "O71": [3.9, 1.15], "O86": [2.44, 0.3, 3.82], "In25": [4.19, 2.25, -0.23], "Zn59": [4.17, 0.35, 2.48], "O119": [4.99, 2.02, 1.82], "O131": [4.99, -0.28, 4.43]}}], "charges_tried_and_not_held_with_the_passivant": {"r²SCAN": {"0": "an electron lay in the stack's own empty states, wholly or in part"}}, "run_times": ["r²SCAN relaxation in our DFT code, 50 runs (244 to 246 atoms): 64 to 1,120 s each on 16 vCPUs (AMD EPYC, Intel Xeon).", "search of the defect's forms with the learned potential PET-MAD, 6 runs (244 to 246 atoms): 227 to 716 s each on 16 vCPUs (AMD EPYC).", "r²SCAN single point with a search for lower states in our DFT code, 9 runs (244 to 246 atoms): 119 to 675 s each on 16 vCPUs (AMD EPYC, Intel Xeon).", "r²SCAN rough single points on the proposed forms in our DFT code, 12 runs (244 to 246 atoms): 37 to 198 s each on 16 vCPUs (AMD EPYC, AMD EPYC 9755, Intel Xeon).", "relaxations with a learned potential, and not DFT, 11 runs (244 to 246 atoms): 7 to 19 s each on one shared H100.", "HSE06 relaxation in our DFT code, 2 runs (245 atoms): 499 to 1,583 s each on 16 vCPUs (AMD EPYC, Intel Xeon).", "HSE06 single point with a search for lower states in our DFT code, 5 runs (244 to 246 atoms): 33 to 57 s each on one H200.", "HSE06 relaxation in our DFT code, 8 runs (244 to 246 atoms): 20 to 57 s each on one H200.", "HISS single point with a search for lower states in our DFT code, 3 runs (244 to 245 atoms): 48 to 61 s each on one H200.", "TASK single point with a search for lower states in our DFT code, 3 runs (244 to 245 atoms): 170 to 229 s each on 16 vCPUs (AMD EPYC).", "r²SCAN single point with a search for lower states in our DFT code (245 atoms): 12 s on one H100.", "r²SCAN relaxation in our DFT code, 3 runs (245 atoms): 12 to 27 s each on one H100.", "HSE06 single point with a search for lower states in our DFT code (245 atoms): 817 s on 32 vCPUs (Intel Xeon).", "HISS single point with a search for lower states in our DFT code (245 atoms): 57 s on one H100.", "HSE06 relaxation in our DFT code, 2 runs (246 atoms): 22 to 42 s each on one H100.", "HSE06 single point with a search for lower states in our DFT code (246 atoms): 39 s on one H100."]}